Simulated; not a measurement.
{"defect": "H in place of O", "place": "9.5 Å from the electrode's outer plane at interface 1, in the amorphous HfO₂", "stack": "amorphous HfO₂ between TiN(001) electrodes with 5.2 more O per nm²", "series": ["H in place of O, in a stack of amorphous HfO₂ between TiN(001) electrodes with 5.2 more O per nm², by its depth", "Impurities in place of O in the middle of the oxide, in a stack of amorphous HfO₂ between TiN(001) electrodes with 5.2 more O per nm², by the element", "H in place of O in the middle of the oxide, for amorphous HfO₂ between electrodes, by the electrode"], "model": "The clean cell has 301 atoms and an area of 116 Å², with sides of 10.8 and 10.8 Å. It repeats the electrode and the oxide with no vacuum, so it's a shorted capacitor with two interfaces, whose outer planes of metal are 20.0 Å apart. The electrode is 5 atomic planes of rock-salt TiN(001). It has r²SCAN's lattice. The oxide has 6 O atoms beyond its formula for each interface. So thin a glass lies partly in layers along the electrodes. In r²SCAN this glass's bands lie about 0.3 eV higher in its middle than near its faces, which a charged defect feels, and which the given edges average out. The learned potential PET-MAD melted the oxide and cooled it over 19 ps to its bulk's density, with springs that kept the electrode whole and the layers from mixing. r²SCAN took the lowest of 3 such stacks, tried 14 local disturbances on it (none of the last round lowered it by over 0.06 eV), and relaxed its atoms and period. It is one model, and a real interface has many structures. A barrier comes from a straight line through the oxide's inner potentials, extended towards the metal, though in a glass they can bend. ", "method": "Plane-wave PAW DFT, with waves that fade out about a cutoff of 510 eV and end at 561, a shifted 2×2×1 k-mesh and 0.2 eV of Gaussian smearing, extrapolated to none. The meta-GGA r²SCAN and the screened hybrid HSE06 each relaxed all the atoms, and the meta-GGA LAK is a single point on r²SCAN's structures. Each functional's last run had a search for lower electronic states, and a free spin unless a note says otherwise. A hybrid gives the oxide the widest gap of these, and is the least suited to the metal. The learned potential PET-MAD relaxed 14 starts at this site. r²SCAN relaxed 3 of the resulting forms, and then the lowest with its ions moved as for a higher and a lower charge. HSE06 began from r²SCAN's lowest, from any near rival of another charge, and with those moves if a level lay near the Fermi level. Before r²SCAN's lowest form was chosen, another learned potential relaxed 64 distortions of the best so far, and r²SCAN relaxed 2 of the new forms that it gave. The lattice is the clean stack's. Every formation energy includes r²SCAN's step to a 4×4×1 mesh, which is +0.07 eV. The oxide's band edges are its bulk's in the same functional, lined up by the potential at its inner atoms. A glass's lie in the tails of its bands. The cell is neutral, so any charge on the defect comes from the electrodes, whose Fermi level sets it. Every value is for this cell's 8.6 × 10¹³ defects per cm², with no correction to a lone defect. Inside the oxide that density favours smaller charges, lowers a positive defect's levels and raises a negative one's. No value has vibrations or temperature.", "known_errors": "Against 10 measured barriers for electrons, in stacks with stoichiometric interfaces, HSE06 was 1.34 eV off on average (42% of their size), mostly too low. That failed our check, as it did no better between like cases than predicting no change. Against 8 measured barriers for electrons, in stacks with oxidised interfaces, HSE06 was 0.80 eV off on average (25% of their size), mostly too low. That failed our check, as it did no better between like cases than predicting no change. A defect's shift of the barrier had the measured sign in 9 of 9 cases in HSE06, as a median over sites, though 7 of those medians were under 0.1 eV. No formation energy or size of a shift was checked. Where this model's barriers differ from a real gate's, a defect inside the oxide can take another charge there, and its energy differs by about its charge times that. In r²SCAN, doubling the cell's area (at one k-point) lowered the formation energies of charged defects inside the oxide by 0.07 to 0.21 eV in HfO₂ (four cases, averaging 3.5% of their mean size) and by 0.4 to 0.5 eV in SiO₂ (three, 23%). It moved two in amorphous Al₂O₃ by −0.1 and +0.7 eV, the second of which had rebuilt the small cell's glass, and two at an interface by up to 0.06 eV. A harder search, from other random starts, agreed within 0.02 eV in 22 of 23 sampled cases, and lowered one O vacancy in a glass by 1.4 eV (23%). Both used only PET-MAD. Further starts from another learned potential lowered 5 of 50 cases by over 0.1 eV, by a median of 0.4 eV (19%) and up to 4.8, and the method says whether this case had those. No search annealed, so a lower form can still be missed, above all in a glass.", "notes": ["In HSE06 and r²SCAN the bonding also changed over 5 Å from the defect (Hf168–O259 and Ti21–O297), which is particular to this model, and the bands' shifts include that dipole."], "conventions": "A formation energy exchanges atoms with H₂ molecules and O₂ molecules. Edges and peaks count from the Fermi level, and the near atoms' places from the defect, with z rising through the oxide from interface 1 to 2. The barrier runs from the Fermi level to the oxide's conduction edge, and HSE06's is for its own relaxed stack. The bands' shift fades towards a far electrode because the two are shorted. A peak is one in the density of Kohn–Sham states on the oxide's atoms near the defect, between −5 and +2.8 eV, and isn't a charge transition level. An orbital of both spins that lay wholly on those atoms would count as two states. The defect's charge state counts from the clean site, and is inferred from the count of electrons, the spin and the electrode's gain of Bader electrons, where those agree. Other charge states are given if they were found within 0.7 eV in r²SCAN, or 0.35 in HSE06. The electrode's gain is a tenth to four fifths of the charge, since the oxide's polarisation offsets part of it, and its outer layer can take part.", "the_site_in_the_clean_stack_in_r²SCAN": [{"atom": "O158", "bonds_angstrom": ["Hf 2.08", "Hf 2.14", "Hf 2.19", "Hf 2.46"], "bader_charge": -1.38}], "formation_energy_eV": {"HSE06": 4.11, "LAK": 4.24, "r²SCAN": 4.29}, "inferred_charge_state": {"HSE06": "+1", "LAK": "+1", "r²SCAN": "+1"}, "agreement_of_the_functionals": {"formation_energy": "the same sign in all, with a spread of 0.18 eV, or 4% of its mean size"}, "relaxed_structure": {"HSE06": {"bonds_angstrom": {"H302": {"Hf208": 2.11, "Hf144": 2.14, "Hf238": 2.32}}, "new_bonds_between_host_atoms_angstrom": {"Hf168–O259": 2.42}, "broken_bonds_angstrom": {"Ti21–O297": 2.71}, "largest_move_of_a_host_atom_angstrom": {"within 5 Å": 0.24, "beyond": 0.36}, "near_atoms_angstrom": {"H302": [0.0, 0.0, 0.0], "Hf208": [1.87, 0.29, -0.93], "Hf144": [-0.42, 1.07, 1.81], "Hf238": [-1.21, -1.1, -1.64], "O170": [0.72, -1.02, -2.13], "O162": [-1.01, -1.07, 2.13], "O242": [-0.85, 2.5, 0.24], "O174": [1.26, -0.33, 2.33], "O257": [-1.9, 0.9, -1.66], "O167": [-0.38, -2.64, -0.31], "O251": [2.15, -1.66, -0.19], "Hf203": [0.72, -2.23, 1.38], "O231": [1.37, 2.08, 1.32], "O197": [0.87, 1.61, -2.23], "O198": [-2.86, -1.0, -0.21], "O172": [-2.49, 1.13, 1.53], "O227": [3.24, 0.42, 0.55]}}, "r²SCAN": {"bonds_angstrom": {"H302": {"Hf208": 2.11, "Hf144": 2.13, "Hf238": 2.28}}, "new_bonds_between_host_atoms_angstrom": {"Hf168–O259": 2.43}, "largest_move_of_a_host_atom_angstrom": {"within 5 Å": 0.18, "beyond": 0.34}}}, "other_minima_without_the_electronic_search": {"r²SCAN": [{"eV_higher": 0.66, "bonded_to": "four Hf"}, {"eV_higher": 1.13, "bonded_to": "two Hf"}]}, "electrons": {"HSE06": {"oxide_edges_nearest_the_defect_in_the_clean_stack_eV": {"valence": -2.76, "conduction": 2.79}, "those_edges_as_the_layer_of_defects_shifts_them_eV": {"valence": -3.06, "conduction": 2.5}, "peaks_that_it_adds_in_that_gap": "none found", "bader_electrons_gained_by_the_electrode": 0.4, "bader_charges": {"H302": -0.65, "Hf208": 2.71, "Hf144": 2.68, "Hf238": 2.74}, "their_changes_from_the_clean_stack": {"Hf208": -0.04, "Hf144": -0.06, "Hf238": -0.04}, "spin_on_the_near_atoms_muB": 0.0, "shift_of_the_oxide's_bands_eV_by_distance_from_that_interface": {"4 Å": -0.15, "7 Å": -0.27, "10 Å": -0.29, "13 Å": -0.26, "16 Å": -0.18}}, "LAK": {"oxide_edges_nearest_the_defect_in_the_clean_stack_eV": {"valence": -2.04, "conduction": 2.54}, "those_edges_as_the_layer_of_defects_shifts_them_eV": {"valence": -2.33, "conduction": 2.26}, "peaks_that_it_adds_in_that_gap": "none found", "bader_electrons_gained_by_the_electrode": 0.36, "bader_charges": {"H302": -0.68, "Hf208": 2.71, "Hf144": 2.69, "Hf238": 2.74}, "their_changes_from_the_clean_stack": {"Hf208": -0.04, "Hf144": -0.05, "Hf238": -0.04}, "spin_on_the_near_atoms_muB": 0.0, "shift_of_the_oxide's_bands_eV_by_distance_from_that_interface": {"4 Å": -0.14, "7 Å": -0.25, "10 Å": -0.29, "13 Å": -0.27, "16 Å": -0.18}}, "r²SCAN": {"oxide_edges_nearest_the_defect_in_the_clean_stack_eV": {"valence": -1.96, "conduction": 2.48}, "those_edges_as_the_layer_of_defects_shifts_them_eV": {"valence": -2.24, "conduction": 2.21}, "peaks_that_it_adds_in_that_gap": "none found", "bader_electrons_gained_by_the_electrode": 0.34, "bader_charges": {"H302": -0.65, "Hf208": 2.66, "Hf144": 2.64, "Hf238": 2.69}, "their_changes_from_the_clean_stack": {"Hf208": -0.04, "Hf144": -0.06, "Hf238": -0.04}, "spin_on_the_near_atoms_muB": 0.0, "shift_of_the_oxide's_bands_eV_by_distance_from_that_interface": {"4 Å": -0.13, "7 Å": -0.25, "10 Å": -0.28, "13 Å": -0.26, "16 Å": -0.18}}}, "run_times": ["search of the defect's forms with the learned potential PET-MAD (301 atoms): 126 s on 16 vCPUs (Intel Xeon).", "relaxation with r²SCAN (301 atoms): 154 s on 16 vCPUs (AMD EPYC).", "single point with r²SCAN, 2 runs (301 atoms): 286 to 718 s each on 32 vCPUs (AMD EPYC).", "relaxation with r²SCAN, 7 runs (301 atoms): 716 to 4,029 s each on 32 vCPUs (AMD EPYC, Intel Xeon).", "relaxations with a learned potential, and not DFT (301 atoms): 10 s on one shared H100.", "single point with r²SCAN, 2 runs (301 atoms): 22 to 55 s each on one H100.", "relaxation with r²SCAN (301 atoms): 19 s on one H100.", "single point with HSE06, 2 runs (301 atoms): 248 to 254 s each on one H200.", "relaxation with HSE06 (301 atoms): 49 s on one H200.", "relaxation with HSE06, 2 runs (301 atoms): 35 to 99 s each on one H100.", "single point with HSE06 (301 atoms): 276 s on one H100.", "single point with LAK (301 atoms): 704 s on 32 vCPUs (AMD EPYC).", "single point with LAK (301 atoms): 59 s on one H100."]}